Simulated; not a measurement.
{"material": "amorphous SiO₂/largely crystalline HfO₂ with an oxide layer of 50% Dy and 50% Hg", "family": "dipole layers between amorphous silica and largely crystalline hafnia", "design": {"dopant": "Hg", "codopant": "Dy", "share": 50}, "added_cations_1e14_per_cm2": {"Dy": 3.63, "Hg": 3.63}, "method": "Learned potentials made this structure. NEP89 quenched the two films, and PET-MAD relaxed them, and then, with every mass set to 25 u, melted the middle of the stack at 5000 K, held it at 3200 K for 4.5 ps, cooled it to 1400 K in 9 ps and then to 100 K, and relaxed it. r²SCAN in our DFT code at 500 eV (PAW, Γ point, dipole correction) then relaxed it for up to 12 steps, towards 0.12 eV/Å. Atoms tagged 0 stayed where the potentials put them, and those tagged 2 moved as one body. The undoped stacks' and crystalline oxides' values were calculated beforehand in our DFT code, with the same PAW files. A threshold shift is the vacuum step of a blank, which is the same stack with a layer of HfO₂, less this stack's. The learned potential is poor for open 4f shells, so it melted Y in place of Dy, and only the DFT relaxation tells the two apart. There Dy is trivalent, with its 4f electrons held in the core, so their levels are left out of the gap.", "check_against_measurements": "This method missed its check: for six elements, differences between mean shifts were 0.32 V off, where 0.25 was allowed and predicting no change gives 0.44. That supports a large change's direction, and not its size. The other quantities are unchecked. Measured with Dy alone, in other stacks: about −0.25 V from a 1 nm cap, of which an unknown share reached the interface (Van Elshocht et al., Journal of Vacuum Science and Technology B 27, 209, 2009). No measured shift was compared for Hg.", "limits": "There is no silicon channel, gate metal or fixed charge, and the layer was put at the interface by hand. The potentials have no explicit long-range electrostatics. PET-MAD's energies favour large dipoles more than r²SCAN's do, so it probably exaggerates differences between layers. The slab's free faces can set its gap. The melt's height is fixed by an assumed volume for each oxide, which the added thickness mostly repeats.", "note": "This is one small glass. Its step scatters from glass to glass by 0.6 to 1.2 V, depending on the layer, so only the mean of many is a prediction. A state's shares are as our DFT code divides it among the atoms, and another division would give other shares.", "caution": "Some of these results are doubtful; see the notes after them.", "zero_of_the_shifts": "The blank only adds HfO₂ to HfO₂, which should shift nothing, yet its vacuum step lies 0.26 ± 0.05 V from that of the stack with no layer, for an unknown cause. So the zero of these shifts is unsure by about that much, and those from the blank were mostly more negative than the measured ones.", "r2SCAN": {"vacuum_step_hafnia_less_silica_eV": 0.03, "slab_gap_eV": 0.349, "highest_filled_state_shares": {"Si": 0.01, "O": 0.62, "Hf": 0.02, "Hg": 0.34, "Dy": 0.0}, "lowest_empty_state_shares": {"Si": 0.0, "O": 0.76, "Hf": 0.04, "Hg": 0.2, "Dy": 0.0}, "threshold_shift_V": -1.724, "largest_force_left_eV_per_angstrom": 0.52, "dopants": {"Dy": {"effective_coordination_number": 4.61, "oxygen_bond_angstrom": 2.216, "share_of_its_oxygens_on_Si": 0.58, "share_of_its_oxygens_on_Hf": 0.58}, "Hg": {"effective_coordination_number": 3.23, "oxygen_bond_angstrom": 2.241, "share_of_its_oxygens_on_Si": 0.54, "share_of_its_oxygens_on_Hf": 0.77}}, "Si_O_Si_bridges": 38, "oxygens_on_one_Si": 20, "O_O_bonds": 0}, "structure_from_the_learned_potentials": {"cell_angstrom": [10.5, 10.5, 29.0], "elements": "Si O O O O O Si O O O O O Si Si O Si O O O Si O O O Si O Si Si Si O O Si Si O Si Si Si O O O Si Si O Si O O Si O O O O O Si O Si O O O O Si O Si O Si O O O O O O O O O O O O O O O Hf Hf O O O O O Hf Hf Hf Hf O O O O O O O Hf O Hf Hf O Hf O Hf Hf O O O O O Hf O O O O O O Hf O O O Hf O O Hf Hf O Hf O O Hf O Hf Hf O Hf O O O O O O Hf Hf O O O Hg O O Hg O Dy Dy Hg O O O Hg O Dy Dy", "tags": "110111110011111110000100100001110110001000001000001010101010001011100111111222121221212111212211212222212221112112122112121111122212212211122211111111111111111111", "positions_angstrom": [[9.956, 1.632, 11.581], [1.772, 4.476, 13.046], [5.498, 1.942, 7.696], [1.95, 5.33, 10.418], [6.87, 3.085, 11.843], [3.565, 9.607, 10.509], [2.424, 6.487, 9.368], [9.594, 7.536, 14.85], [8.62, 5.064, 6.596], [3.021, 6.167, 7.902], [2.857, 8.688, 15.983], [8.45, 5.169, 11.921], [5.08, 9.186, 10.616], [8.079, 3.698, 12.691], [3.901, 5.728, 12.25], [6.492, 8.992, 15.046], [5.332, 8.008, 11.753], [2.45, 4.68, 5.693], [6.457, 4.384, 7.925], [3.416, 8.642, 6.157], [3.221, 0.674, 7.336], [8.197, 5.798, 9.2], [1.993, 8.897, 6.953], [6.089, 3.212, 6.873], [3.649, 6.875, 18.098], [8.752, 9.887, 7.218], [2.376, 6.126, 6.387], [6.188, 8.374, 7.708], [5.011, 3.895, 5.87], [4.222, 1.756, 9.792], [2.273, 5.624, 12.037], [2.096, 4.426, 14.718], [9.232, 0.253, 5.918], [7.687, 6.054, 10.738], [7.962, 3.881, 15.913], [0.744, 7.982, 7.479], [3.233, 3.182, 7.688], [9.786, 8.64, 7.39], [1.176, 7.542, 9.035], [7.53, 5.58, 7.712], [8.826, 3.444, 6.497], [0.48, 1.343, 7.536], [0.002, 1.269, 5.976], [3.533, 9.895, 5.126], [3.811, 7.002, 10.023], [3.462, 3.5, 6.089], [7.404, 2.807, 6.026], [4.726, 8.61, 7.09], [8.807, 0.345, 8.537], [3.287, 2.171, 5.182], [7.39, 9.544, 13.769], [3.953, 1.818, 8.237], [0.755, 0.914, 12.152], [2.821, 0.724, 5.729], [1.655, 3.039, 15.395], [9.991, 2.781, 5.569], [3.65, 4.594, 15.098], [9.069, 2.975, 8.039], [4.811, 6.573, 11.236], [6.768, 6.92, 7.29], [9.789, 1.638, 8.596], [0.836, 6.633, 6.549], [3.455, 9.837, 15.058], [7.237, 9.408, 7.044], [6.172, 10.301, 11.125], [10.327, 2.033, 10.03], [9.493, 2.898, 12.492], [3.229, 7.18, 5.476], [1.272, 0.677, 5.215], [8.1, 7.516, 11.258], [6.099, 5.724, 10.753], [5.972, 8.641, 9.28], [8.927, 7.03, 17.955], [1.025, 3.316, 17.994], [8.606, 3.643, 18.632], [10.038, 5.35, 23.824], [1.981, 5.356, 23.864], [7.549, 3.608, 22.056], [2.376, 1.825, 17.26], [0.833, 0.1, 23.444], [3.744, 0.35, 18.05], [10.075, 3.6, 21.867], [1.982, 8.849, 23.864], [6.019, 2.195, 19.298], [4.782, 5.362, 23.805], [10.485, 0.156, 19.676], [3.413, 8.854, 22.329], [10.412, 3.51, 19.698], [10.257, 6.45, 16.297], [3.998, 8.872, 20.045], [4.784, 1.861, 23.807], [7.441, 9.334, 16.341], [10.075, 7.102, 21.868], [4.824, 7.106, 21.847], [0.888, 1.838, 20.165], [8.86, 1.69, 20.194], [8.666, 5.358, 22.352], [0.777, 5.336, 19.855], [8.665, 1.858, 22.351], [0.833, 7.102, 23.446], [7.551, 7.11, 22.056], [6.074, 0.11, 23.439], [4.783, 8.859, 23.803], [8.047, 9.449, 11.987], [0.834, 3.601, 23.446], [2.295, 0.102, 22.046], [4.823, 3.605, 21.851], [6.489, 7.416, 18.721], [0.891, 7.183, 17.804], [3.582, 5.31, 20.279], [6.075, 3.609, 23.439], [3.701, 3.247, 17.925], [8.758, 5.644, 20.238], [7.223, 5.359, 23.868], [3.655, 1.861, 20.312], [2.297, 3.605, 22.049], [10.038, 8.858, 23.823], [7.825, 8.887, 18.358], [5.956, 5.094, 19.544], [1.985, 1.851, 23.863], [9.051, 0.112, 18.116], [6.075, 7.109, 23.436], [6.607, 10.328, 18.934], [1.542, 7.061, 12.263], [4.78, 6.906, 19.674], [7.602, 5.464, 18.534], [1.171, 0.339, 17.953], [3.414, 1.854, 22.332], [7.226, 1.861, 23.874], [7.547, 0.111, 22.057], [4.576, 3.57, 19.664], [7.223, 8.861, 23.869], [3.413, 5.357, 22.331], [4.815, 0.316, 19.658], [2.294, 7.105, 22.044], [8.665, 8.86, 22.35], [8.872, 8.787, 20.126], [6.872, 4.776, 16.725], [0.958, 8.84, 19.851], [4.822, 0.108, 21.85], [10.043, 1.851, 23.82], [10.073, 0.098, 21.864], [10.336, 7.093, 19.69], [7.775, 1.746, 18.462], [8.561, 0.791, 11.35], [2.94, 0.819, 15.547], [9.343, 4.706, 16.172], [2.297, 5.166, 17.902], [7.903, 2.333, 16.44], [6.37, 7.402, 14.874], [0.816, 1.146, 14.512], [2.898, 9.69, 13.538], [2.463, 8.866, 18.083], [9.927, 6.944, 12.921], [9.244, 0.092, 15.618], [7.767, 3.931, 14.244], [5.102, 9.8, 15.064], [1.253, 5.721, 15.209], [4.909, 6.107, 15.148], [9.973, 8.985, 12.249], [1.803, 9.432, 11.867], [6.328, 1.767, 10.351]]}, "structure_after_r2SCAN": {"cell_angstrom": [10.5, 10.5, 29.0], "elements": "Si O O O O O Si O O O O O Si Si O Si O O O Si O O O Si O Si Si Si O O Si Si O Si Si Si O O O Si Si O Si O O Si O O O O O Si O Si O O O O Si O Si O Si O O O O O O O O O O O O O O O Hf Hf O O O O O Hf Hf Hf Hf O O O O O O O Hf O Hf Hf O Hf O Hf Hf O O O O O Hf O O O O O O Hf O O O Hf O O Hf Hf O Hf O O Hf O Hf Hf O Hf O O O O O O Hf Hf O O O Hg O O Hg O Dy Dy Hg O O O Hg O Dy Dy", "tags": "110111110011111110000100100001110110001000001000001010101010001011100111111222121221212111212211212222212221112112122112121111122212212211122211111111111111111111", "positions_angstrom": [[9.948, 1.637, 11.566], [1.775, 4.365, 12.894], [5.498, 1.942, 7.696], [1.95, 5.297, 10.352], [6.903, 3.112, 11.718], [3.555, 9.584, 10.481], [2.423, 6.494, 9.357], [9.296, 7.619, 14.827], [8.62, 5.064, 6.596], [3.021, 6.167, 7.902], [2.714, 8.777, 15.917], [8.462, 5.203, 11.919], [5.073, 9.174, 10.607], [8.056, 3.716, 12.634], [3.896, 5.681, 12.219], [6.31, 9.018, 14.972], [5.295, 7.998, 11.757], [2.45, 4.68, 5.693], [6.457, 4.384, 7.925], [3.416, 8.642, 6.157], [3.221, 0.674, 7.336], [8.21, 5.79, 9.194], [1.993, 8.897, 6.953], [6.089, 3.212, 6.873], [3.46, 6.829, 17.953], [8.752, 9.887, 7.218], [2.376, 6.126, 6.387], [6.188, 8.374, 7.708], [5.011, 3.895, 5.87], [4.206, 1.744, 9.789], [2.272, 5.58, 11.96], [1.711, 4.468, 14.568], [9.232, 0.253, 5.918], [7.692, 6.075, 10.721], [7.654, 3.878, 15.834], [0.744, 7.982, 7.479], [3.233, 3.182, 7.688], [9.786, 8.64, 7.39], [1.175, 7.548, 9.033], [7.53, 5.58, 7.712], [8.826, 3.444, 6.497], [0.48, 1.343, 7.536], [0.002, 1.269, 5.976], [3.533, 9.895, 5.126], [3.808, 6.984, 10.02], [3.462, 3.5, 6.089], [7.404, 2.807, 6.026], [4.726, 8.61, 7.09], [8.807, 0.345, 8.537], [3.287, 2.171, 5.182], [7.219, 9.553, 13.707], [3.953, 1.818, 8.237], [0.755, 0.924, 12.122], [2.821, 0.724, 5.729], [1.368, 3.099, 15.336], [9.991, 2.781, 5.569], [3.071, 4.977, 15.289], [9.069, 2.975, 8.039], [4.807, 6.558, 11.23], [6.768, 6.92, 7.29], [9.789, 1.638, 8.596], [0.836, 6.633, 6.549], [3.338, 9.942, 15.012], [7.237, 9.408, 7.044], [6.178, 10.283, 11.098], [10.321, 2.051, 10.024], [9.473, 2.906, 12.48], [3.229, 7.18, 5.476], [1.272, 0.677, 5.215], [8.095, 7.547, 11.206], [6.108, 5.736, 10.744], [5.964, 8.615, 9.278], [8.784, 7.098, 17.892], [0.873, 3.527, 17.98], [8.324, 3.658, 18.543], [9.765, 5.392, 23.72], [1.708, 5.398, 23.759], [7.276, 3.649, 21.951], [2.15, 1.846, 17.189], [0.56, 0.142, 23.34], [3.506, 0.444, 17.967], [9.803, 3.641, 21.762], [1.709, 8.891, 23.759], [5.73, 2.232, 19.128], [4.51, 5.404, 23.701], [10.188, 0.2, 19.563], [3.141, 8.896, 22.224], [10.063, 3.654, 19.664], [9.922, 6.433, 16.186], [3.765, 8.899, 19.864], [4.511, 1.903, 23.702], [7.283, 9.286, 16.267], [9.802, 7.143, 21.763], [4.551, 7.148, 21.742], [0.59, 1.958, 19.878], [8.584, 1.721, 20.104], [8.393, 5.399, 22.247], [0.565, 5.397, 19.862], [8.393, 1.899, 22.247], [0.561, 7.144, 23.341], [7.278, 7.151, 21.951], [5.801, 0.152, 23.334], [4.51, 8.901, 23.698], [8.064, 9.435, 11.994], [0.562, 3.643, 23.342], [2.022, 0.144, 21.941], [4.55, 3.647, 21.746], [6.261, 7.424, 18.57], [0.836, 6.866, 17.639], [3.357, 5.375, 20.156], [5.803, 3.65, 23.334], [3.391, 3.527, 17.851], [8.531, 5.624, 20.105], [6.95, 5.401, 23.764], [3.393, 1.927, 20.187], [2.025, 3.647, 21.944], [9.766, 8.9, 23.719], [7.583, 8.921, 18.283], [5.772, 5.14, 19.486], [1.712, 1.893, 23.759], [8.821, 0.14, 18.028], [5.803, 7.151, 23.331], [6.358, 10.364, 18.825], [1.554, 7.02, 12.218], [4.588, 6.938, 19.603], [7.358, 5.494, 18.373], [0.946, 0.393, 17.834], [3.142, 1.896, 22.227], [6.953, 1.903, 23.769], [7.274, 0.153, 21.952], [4.391, 3.627, 19.643], [6.95, 8.902, 23.765], [3.141, 5.398, 22.227], [4.586, 0.373, 19.58], [2.022, 7.146, 21.94], [8.392, 8.902, 22.245], [8.612, 8.825, 20.052], [6.541, 4.783, 16.614], [0.668, 8.839, 19.584], [4.549, 0.149, 21.746], [9.77, 1.893, 23.715], [9.801, 0.14, 21.76], [10.087, 7.091, 19.661], [7.518, 1.758, 18.342], [8.575, 0.77, 11.341], [2.779, 0.921, 15.488], [9.0, 4.73, 16.235], [2.121, 5.204, 17.828], [7.596, 2.344, 16.362], [6.082, 7.441, 14.778], [0.593, 1.134, 14.485], [2.881, 9.75, 13.481], [2.277, 8.948, 17.995], [9.954, 6.89, 12.97], [9.109, -0.123, 15.458], [7.639, 3.934, 14.17], [4.979, 9.922, 15.106], [0.576, 5.673, 14.671], [4.488, 6.342, 15.152], [9.972, 8.958, 12.305], [1.776, 9.441, 11.827], [6.298, 1.738, 10.308]]}, "notes_on_the_results": {"known_limit": "Where our DFT code holds a lanthanide's 4f shell in the core, it uses pslibrary's PAW files with an added f projector. That projector was set by agreement with VASP, so a repeat in VASP isn't wholly independent. "}, "run_times": ["melt and quench of 2 cells with the learned potential PET-MAD, 64 runs (162 atoms): 2,277 to 5,205 s each on 4 vCPUs (AMD EPYC, Intel Xeon).", "r²SCAN relaxation in our DFT code, 122 runs (162 atoms): 187 to 1,549 s each on 16 vCPUs (AMD EPYC, Intel Xeon).", "HSE06 single point in our DFT code, 3 runs (162 atoms): 560 to 1,473 s each on 16 vCPUs (AMD EPYC, Intel Xeon)."]}